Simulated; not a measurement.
{"formula": "PbTcCl6", "space_group": "C2/m", "property": "electric field gradients and quadrupole couplings", "method": {"name": "r²SCAN+rVV10", "program": "dft", "known_error": "In our tests on 74 crystals, none a known magnet or with a U, 83 quadrupole couplings lay typically 10% from the measured ones, but small ones can be far off, and in four salts with nearly degenerate d orbitals Fe's Mössbauer splittings were mostly 1.6 to 3 times too large."}, "notes": ["The gradients are for atoms at rest. Vzz is the tensor's principal value of largest size. A coupling is the size of eQVzz/h, for the isotope's tabulated quadrupole moment Q (Stone, IAEA, INDC(NDS)-0833, 2021). A site's number counts its element's sites in the structure's order.", "Spin–orbit coupling is left out, which can move the gradients at and beside Pb. In our tests it moved some heavy elements' by next to nothing, and Bi's in Bi₂Se₃ by over half.", "We haven't compared a gradient at Pb with measurement, so the known error doesn't cover it.", "The gradients are those of the magnetic state, whose order, uneven filling of the orbitals or slight distortion can give a site a gradient or an asymmetry that the structure's symmetry forbids. Where it makes a site's atoms differ, the largest is given. An NQR line leaves out the hyperfine field of that order, which would split it.", "The remaining notes are on the crystal's structure and ground state.", "Without a U, the gap in r²SCAN+rVV10 of a compound with moments on an open d shell can be several times too narrow.", "r²SCAN+rVV10 can choose the wrong magnetic order, or give one to a crystal that really has none."], "values": {"sites": {"Pb": {"Vzz_1e21_V_per_m2": -18.8, "asymmetry": 0.0}, "Tc": {"Vzz_1e21_V_per_m2": -2.54, "asymmetry": 0.1, "isotope": "99Tc", "quadrupole_coupling_size_MHz": 7.92, "highest_NQR_line_MHz": 1.32}, "Cl1": {"Vzz_1e21_V_per_m2": 12.5, "asymmetry": 0.79, "Vzz_axis": "towards a neighbouring Tc", "isotope": "35Cl", "quadrupole_coupling_size_MHz": 24.6, "highest_NQR_line_MHz": 13.5}, "Cl2": {"Vzz_1e21_V_per_m2": 12.9, "asymmetry": 0.72, "Vzz_axis": "towards a neighbouring Tc", "isotope": "35Cl", "quadrupole_coupling_size_MHz": 25.5, "highest_NQR_line_MHz": 13.8}}}, "structure": {"cell": {"a": 7.887, "b": 9.045, "c": 7.314, "beta": 120.19}, "sites": [["Pb", "2a", 0, 0, 0], ["Tc", "2c", 0, 0, 0.5], ["Cl", "4i", 0.2775, 0, 0.4608], ["Cl", "8j", 0.1389, 0.182, 0.7675]], "relaxed_in": "r²SCAN+rVV10", "starting_structure": "a calculated one from the Alexandria database"}, "ground_state": {"method": "r²SCAN+rVV10", "program": "dft", "energy_above_hull_meV_per_atom": 46, "magnetic_order": "antiferromagnetic"}, "notes_on_the_results": {"notes": ["By Löwdin's projections, Cl1's p orbital along the axis of Vzz holds 1.65 electrons, and the two across it 1.86 each on average; Cl2's p orbital along the axis of Vzz holds 1.65 electrons, and the two across it 1.86 each on average. These counts move charge from anions to cations, so they compare only between sites with like neighbours, and to about 0.03 electron. In our tests such counts followed large changes of a gradient, but not always those of about 10%."]}, "run_times": {"this_property": ["r²SCAN+rVV10 single point with electric field gradients (16 atoms, 90 k-points, spin-polarised): 22 s on 16 vCPUs (Intel Xeon).", "r²SCAN+rVV10 single point (16 atoms, 90 k-points, spin-polarised): 26 s on 16 vCPUs (Intel Xeon).", "Together these used 13 vCPU-minutes."]}}